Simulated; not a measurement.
{"formula": "Sc4O", "space_group": "Pm-3m", "property": "relaxed structure and formation energy", "method": {"name": "r²SCAN", "program": "dft", "known_error": "On compounds other than oxides and halides in our tests, it missed measured formation enthalpies by 0.06 eV per atom and volumes by 1.6% on average. Its competing phases and elements may have used any of our builds. Put on one zero, their energies agreed within 0.13 meV per atom in nine of ten, but about one magnetic run in fifty ended in another state."}, "notes": ["A learned potential took the relaxation's first steps, and DFT finished it. No distortion of lower symmetry was looked for, except any that an order of spins or orbitals brings, so the crystal may be unstable against one.", "The hull is built from a list of measured and predicted phases of these elements, in the same method. Most of those were relaxed by a learned potential and then loosely by DFT, which in a few left the potential's cell as it was.", "In our tests the cohesive energies of 22 transition metals missed by 0.4 eV per atom on average, and a compound carries its elements' errors in proportion.", "The states at the Fermi level are averaged over about 0.1 eV.", "A label such as Sc1 counts that element's sites, in the structure's order.", "The formation energy is relative to hcp Sc (ferromagnetic in r²SCAN, unlike the real metal; the moments lower that metal by about 40 meV per Sc atom) and O₂ molecules.", "r²SCAN can give a metal moments that are too large, or that the real one lacks, and can choose the wrong order."], "structure": {"cell": {"a": 4.568}, "sites": [["Sc", "1a", 0, 0, 0], ["Sc", "3c", 0, 0.5, 0.5], ["O", "1b", 0.5, 0.5, 0.5]], "relaxed_in": "r²SCAN", "before_relaxation": {"source": "a calculated one from the Alexandria database", "space_group": "Pm-3m", "cell": {"a": 4.557}, "sites": [["Sc", "1a", 0, 0, 0], ["Sc", "3c", 0, 0.5, 0.5], ["O", "1b", 0.5, 0.5, 0.5]]}}, "values": {"formation_energy_eV_per_atom": -1.198, "energy_above_hull_meV_per_atom": 88, "cohesive_energy_eV_per_atom": 4.99, "band_gap_eV": 0.0, "states_at_fermi_level_per_eV_per_atom": 0.6, "unenhanced_sommerfeld_coefficient_mJ_per_K2_per_mol_of_atoms": 1.41, "density_g_per_cm3": 3.41, "volume_Å3_per_atom": 19.07, "magnetic_order": "ferromagnetic", "kind_of_order_is_decided_in_this_method": true, "net_moment_μB_per_formula_unit": 3.45, "dimensions_of_bonding": 3, "is_polar": false, "nearest_neighbours_Å": {"Sc–O": 2.28, "Sc–Sc": 3.23}, "neighbours": {"Sc1": "12 Sc at 3.23 Å [cuboctahedron]", "Sc2": "2 O at 2.28 Å (180° apart) and 12 Sc at 3.23 Å", "O": "6 Sc at 2.28 Å [OSc₆ octahedron]"}, "lowest_mixture_of_other_formulas": [{"formula": "Sc", "share_of_atoms": 0.667}, {"formula": "Sc2O3", "space_group": "Ia-3", "share_of_atoms": 0.333, "formation_energy_eV_per_atom": -3.857, "structure_is_from": "the Materials Project"}], "energy_above_that_mixture_meV_per_atom": 88}, "notes_on_the_results": {"notes": ["Another structure of this formula, one from Alexandria in space group Cmce, lies 68 meV per atom below the crystal. That structure has a formation energy of −1.266 eV per atom and 19.4 Å³ per atom, and is listed with 10 atoms in its primitive cell. On its own mesh of k-points, that structure's gap is zero in r²SCAN (a full calculation may find another magnetic order, and a gap that differs by about 1 eV)."]}, "run_times": {"relaxation_and_ground_state": ["The learned potential PET-MAD, first guess at the structure, which DFT may not use (5 atoms): 11 s on 4 vCPUs (AMD EPYC).", "r²SCAN single point, 13 runs: from 4 s (5 atoms, 500 k-points, light settings) to 20 s (10 atoms, 216 k-points, spin-polarised, light settings) on 4 vCPUs (AMD EPYC), summing to 2.4 min.", "r²SCAN single point (10 atoms, 512 k-points, spin-polarised): 16 s on 16 vCPUs (AMD EPYC).", "r²SCAN relaxation (5 atoms, 500 k-points, spin-polarised, 6 steps): 11 s on 4 vCPUs (AMD EPYC).", "r²SCAN relaxation (10 atoms, 192 k-points, spin-polarised, 5 steps): 14 s on 16 vCPUs (AMD EPYC).", "r²SCAN single point with band energies (5 atoms, 1,024 k-points, bands at 91 k-points, spin-polarised): 17 s on 4 vCPUs (AMD EPYC).", "Together these used 20 vCPU-minutes."]}}